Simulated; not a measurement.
{"step": "RhH(CO)2* → Rh(CO)2* + H*", "face": "Rh(111)", "about": "Part of a network of reactions for the thermal atomic layer deposition of Rh on itself. The slab was cut from the crystal at rev-vdW-DF2's lattice (a = 3.811 Å), and is 6.6 Å thick, with its lowest 50% of atoms held. In rev-vdW-DF2's tests of this slab with Cl, CO and an adatom, a finer k-mesh than the energies' moved an energy of adsorption by up to 0.01 eV (0.6%), a wider cell (where the site was the same) by 0.04 eV (2.1%), and more held layers by 0.06 eV (3.0%), where the percentages are of those energies' mean size. The clean slab has no moment in rev-vdW-DF2, but r²SCAN+rVV10 has a magnetic state that is 3 meV an atom lower, which isn't used.", "method": "Plane-wave PAW DFT in our DFT code. rev-vdW-DF2 made the structures and vibrations, from starts that learned potentials proposed, and r²SCAN+rVV10, optB88-vdW and RPBE are single points on those structures. optB88-vdW is close kin to rev-vdW-DF2, so their agreement shows little, and RPBE has no dispersion, so it binds large fragments too weakly. A star marks what is adsorbed. Each fragment is alone in its cell on a clean face, where a film that grows is crowded and rough. Energies are electronic, with no zero-point energy unless they say so. The slab is Rh64, with its lowest 32 atoms held, in a cell of 1.01 nm² by 22.5 Å, with a dipole correction. Its k-mesh is 2×2 shifted for structures and 3×3 shifted for energies, which are extrapolated from a Gaussian smearing of 0.2 eV. Each energy had a search for lower electronic states. rev-vdW-DF2's also tested for a magnet, and the other methods have spin only where it found one. Wavenumbers are with the slab held still, so by the reduced mass the stretch of a bond to one of its atoms is too low, by up to about half where that atom is much the lighter. Reactants and products are each at their lowest found, and apart, from runs that aren't among those timed here. Atoms count as bonded within 1.22 times the sum of their covalent radii plus 0.1 Å, and hollows of different stacking aren't told apart.", "search": "The learned potential PET-MAD began 18 scans and 40 guesses with the bonds half made, and refined the lowest, which it also tried at 24 other places. Another learned potential climbed from 32 copies of the lowest tops. DFT tried 4 of the lowest paths, and a lower one may exist. Moves between sites and conformers are taken to be faster than the step. One calculator jumped between all these structures, which is the likely cause of any warning on its trajectory's energy.", "known_errors": ["Against 15 barriers of small molecules on Ru, Rh, Ir and NiAl, derived from measurements (three are those of functionals that match molecular beams, one of them RPBE), the mean absolute error was 0.41 eV (46% of the mean size) in rev-vdW-DF2, 0.50 (55%) in r²SCAN+rVV10, 0.35 (39%) in optB88-vdW and 0.16 (18%) in RPBE. On average rev-vdW-DF2 put the 7 from the gas 0.56 eV (77%) too low, the 5 splittings on the surface 0.29 eV (31%) too low and the 3 recombinations 0.28 eV (22%) too high. In rev-vdW-DF2, 29 differences between them of over 0.2 eV (0.87 on average) were 58% off, and 86% had the right sign. So rev-vdW-DF2 missed our pass mark (0.2 eV and 25%, with differences under 50% off and 85% right in sign). RPBE met it. Trends between faces are barely tested. No measured case had a halogen, a precursor or a large ligand, or was on Mo or a silicide.", "In all 26 whole reactions that were checked against tabulated enthalpies (of metal halides, carbonyls and RuO₄), all four methods put the way from the gaseous precursor to the film too far uphill, by a mean 1.6 to 1.9 eV a molecule (47% to 57% of the mean size). Their spread doesn't show this error, and how it's shared among the steps is unknown.", "A random 162 steps were searched again on PET-MAD alone, about three times as hard and from another seed. In rev-vdW-DF2 its top was over 0.1 eV lower (about 14% of a typical barrier) in 24, and that much higher in 11. Only 10 of the lower ones were converged saddles that lead to the products, and those were at most 0.5 eV lower.", "As a test of the program alone, VASP made r²SCAN+rVV10 single points on the same structures for 1099 steps of smaller fragments without spin. Its barriers differed from our DFT code's by a mean 0.004 eV (0.6% of their mean size), and by at most 0.03."], "outcome": "The top is a saddle that was converged on DFT's forces, with a negative curvature along its mode. DFT relaxations from its two sides gave the structures before and after it. Those could stop at 0.05 eV/Å, so either may be a shelf and no true minimum.", "top_above_the_reactants_eV": {"rev-vdW-DF2": 0.19, "r²SCAN+rVV10": 0.2, "optB88-vdW": 0.19, "RPBE": 0.2, "range": "0.01 eV, 5% of their mean size (0.01 eV without RPBE)"}, "reaction_energy_eV": {"rev-vdW-DF2": -0.13, "r²SCAN+rVV10": -0.15, "optB88-vdW": -0.11, "RPBE": -0.12, "range": "0.04 eV, 31% of their mean size (0.04 eV without RPBE)", "signs": "agree"}, "rates": {"about": "By transition-state theory, at kT/h over the highest in free energy of the top and the two sides, with no tunnelling, diffusion or count of equivalent paths. Where two fragments meet, a constant is per site, and is to be multiplied by both coverages. The adsorbate's atoms vibrate harmonically on a rigid slab, with imaginary modes and those under 50 cm⁻¹ raised to that, which understates the entropy of what is loosely bound.", "°C": [200, 300, 400], "forward": {"rev-vdW-DF2_zero_point_change_to_the_top_eV": -0.05, "rev-vdW-DF2_prefactor_over_the_top_at_300_°C_per_s": "2.3e+13", "log10_rate_constant_per_s": {"rev-vdW-DF2": [11.8, 12.1, 12.4], "r²SCAN+rVV10": [11.7, 12.0, 12.3], "optB88-vdW": [11.7, 12.1, 12.3], "RPBE": [11.7, 12.0, 12.3], "range": [0.1, 0.1, 0.1], "range_without_RPBE": [0.1, 0.1, 0.1]}}, "backward": {"rev-vdW-DF2_zero_point_change_to_the_top_eV": -0.04, "rev-vdW-DF2_prefactor_over_the_top_at_300_°C_per_s": "2.4e+13", "log10_rate_constant_per_s": {"rev-vdW-DF2": [10.3, 10.9, 11.3], "r²SCAN+rVV10": [10.0, 10.7, 11.1], "optB88-vdW": [10.4, 11.0, 11.5], "RPBE": [10.2, 10.9, 11.3], "range": [0.4, 0.3, 0.4], "range_without_RPBE": [0.4, 0.3, 0.4]}}}, "in_rev-vdW-DF2": {"apart": {"RhH(CO)2*": "Rh to 3 Rh; C to 3 Rh; C to 1 Rh; H to 1 Rh", "Rh(CO)2*": "Rh to 3 Rh; C to 1 Rh; C to 3 Rh", "H*": "H to 3 Rh"}, "along_the_path": {"before": {"eV_against_the_top_on_the_structures_mesh": -0.19, "parting_Rh1–H6_Å": 1.72, "bonded": "Rh to 3 Rh; C to 3 Rh; C to 1 Rh; H to 1 Rh"}, "top": {"eV_against_the_top_on_the_structures_mesh": 0.0, "parting_Rh1–H6_Å": 2.43, "bonded": "Rh to 3 Rh; C to 3 Rh; C to 1 Rh; H to 1 Rh"}, "after": {"eV_against_the_top_on_the_structures_mesh": -0.3, "parting_Rh1–H6_Å": 3.48, "bonded": "Rh to 3 Rh; C to 3 Rh; C to 1 Rh; H to 3 Rh"}}, "at_the_top": {"bonds_to_the_slab_Å": {"Rh1–Rh(s)": [2.52, 2.67, 2.67], "C2–Rh(s)": [2.0, 2.03, 2.11], "C4–Rh(s)": [2.02], "H6–Rh(s)": [1.6]}, "own_bonds_Å": {"Rh1–O3": 2.18, "C2–O3": 1.24, "Rh1–C4": 1.92, "C4–O5": 1.18}, "bader_charge_e": -0.46, "bader_charges_e": {"Rh1": 0.39, "C2": 0.56, "O3": -1.07, "C4": 0.81, "O5": -1.08, "H6": -0.07}, "work_function_eV": {"clean": 5.43, "with_it": 5.52}, "d_band_centre_of_the_bonded_atoms_when_clean_eV": -1.77, "largest_move_of_a_slab_atom_Å": 0.16, "wavenumbers_cm-1": "508i 41 83 98 142 173 192 203 280 345 373 407 424 446 488 1446 1793 1849", "structure_Å": "Rh1 0.00 0.00 2.15; C2 1.36 2.07 1.35; O3 1.24 1.74 2.55; C4 -1.37 -1.35 2.15; O5 -1.94 -2.00 2.96; H6 1.78 -1.55 1.56; Rh(s) 1.33 -1.08 0.10; Rh(s) -0.07 1.31 0.00; Rh(s) -1.41 -1.07 0.15; Rh(s) 2.72 1.28 0.06; Rh(s) 1.31 3.65 0.12"}}, "notes_on_the_results": {"doubts": ["RhH(CO)2* has a ligand that touches its Rh only by another atom than the usual C, which is 2.62 Å away.", "Rh(CO)2* has a ligand that touches its Rh only by another atom than the usual C, which is 2.59 Å away."]}, "run_times": ["a search for a fragment's poses with the learned potential PET-MAD (70 atoms): 773 s on 16 vCPUs (AMD EPYC).", "a search for a step's saddles with the learned potential PET-MAD (70 atoms): 1,150 s on 16 vCPUs (AMD EPYC).", "rev-vdW-DF2 search for a saddle and its ends in our DFT code, with the learned potential PET-MAD choosing the steps, 2 runs (70 atoms): 484 to 926 s each on 16 vCPUs (AMD EPYC).", "rev-vdW-DF2 relaxation of a slab in our DFT code (64 atoms): 27 s on 16 vCPUs (AMD EPYC).", "rev-vdW-DF2 single point on a slab in our DFT code, with a search for lower electronic states, 3 runs (64 to 70 atoms): 21 to 386 s each on 16 vCPUs (AMD EPYC).", "r²SCAN+rVV10 single point on a slab in our DFT code, with a search for lower electronic states, 2 runs (64 to 70 atoms): 103 to 315 s each on 16 vCPUs (AMD EPYC).", "optB88-vdW single point on a slab in our DFT code, with a search for lower electronic states, 2 runs (64 to 70 atoms): 43 to 61 s each on 16 vCPUs (AMD EPYC).", "RPBE single point on a slab in our DFT code, with a search for lower electronic states, 2 runs (64 to 70 atoms): 26 to 89 s each on 16 vCPUs (AMD EPYC, Intel Xeon).", "searches for saddles and their ends with a learned potential, and not DFT (70 atoms): 16 s on one shared H100.", "rev-vdW-DF2 force constants of an adsorbate by finite differences in our DFT code (70 atoms): 730 s on 16 vCPUs (AMD EPYC)."]}